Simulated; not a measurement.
{"formula": "Rb3NbTe3Se", "space_group": "R3m", "property": "effective masses", "method": {"name": "r²SCAN+rVV10 without spin–orbit coupling or phonons, as the bare bands' conductivity masses, averaged over each edge's carriers at 300 K", "program": "The DFT code and BoltzTraP2 26.3.1", "known_error": "In our tests against HSE06 with spin–orbit coupling, r²SCAN's mean masses were 8% off for the electrons of 12 semiconductors and 13% off for the holes of nine, which were mostly too light."}, "notes": ["A carrier's mass is the harmonic mean over directions.", "The distance to the next band is the least at one k-point, among the states within 0.1 eV of the edge.", "Spin–orbit coupling on its heavy atoms can change the masses markedly.", "Coordinates of k are in the reciprocal axes of the conventional cell.", "The remaining notes are on the crystal's structure and ground state.", "The gap in r²SCAN+rVV10 is typically 20 to 30% too narrow, by our tests.", "With spin–orbit coupling a gap in r²SCAN+rVV10 is usually too narrow, so it needn't be nearer the real one than the gap without."], "structure": {"cell": {"a": 12.4, "c": 7.259}, "sites": [["Rb", "9b", 0.1542, 0.8458, 0], ["Nb", "3a", 0, 0, 0.6261], ["Te", "9b", 0.117, 0.883, 0.5126], ["Se", "3a", 0, 0, 0.9527]], "relaxed_in": "r²SCAN+rVV10", "starting_structure": "a calculated one from the Open Quantum Materials Database"}, "values": {"electron_mass_mₑ": 1.1, "electron_masses_by_direction_mₑ": {"in the ab plane": 0.94, "along c": 1.8}, "electron_density_of_states_mass_mₑ": 1.8, "effective_density_of_conduction_states_at_300_K_per_cm3": 6.2e+19, "conduction_bottom_at": "zone-boundary point k = (0, 1, 0.5)", "distance_to_the_next_conduction_band_eV": 0.0, "hole_mass_mₑ": 0.94, "hole_masses_by_direction_mₑ": {"in the ab plane": 0.73, "along c": 2.2}, "hole_density_of_states_mass_mₑ": 0.99, "effective_density_of_valence_states_at_300_K_per_cm3": 2.5e+19, "valence_top_at": "zone-boundary point k = (0, 1, 0.5)", "distance_to_the_next_valence_band_eV": 0.23}, "ground_state": {"method": "r²SCAN+rVV10", "program": "dft", "energy_above_hull_meV_per_atom": 34, "magnetic_order": "none"}, "notes_on_the_results": {"notes": ["Two bands meet at the conduction bottom, to within 5 meV."]}, "run_times": {"this_property": ["r²SCAN+rVV10 single point with band energies (8 atoms, 28 k-points, bands at 32 k-points): 11 s on 4 vCPUs (AMD EPYC).", "r²SCAN+rVV10 single point with band energies, 4 runs (8 atoms, 28 k-points): from 8 s (bands at 125 k-points) to 39 s (bands at 320 k-points) on 16 vCPUs, summing to 91 s.", "BoltzTraP2, band interpolation and Boltzmann transport (8 atoms, 5 bands, 250 irreducible k-points): 5 s on 4 vCPUs (AMD EPYC).", "Together these used 25 vCPU-minutes."]}}